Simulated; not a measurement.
{"material": "amorphous SiO₂/largely crystalline HfO₂ with an oxide layer of 75% B and 25% Ag", "family": "dipole layers between amorphous silica and largely crystalline hafnia", "design": {"dopant": "Ag", "codopant": "B", "share": 75}, "added_cations_1e14_per_cm2": {"Ag": 1.81, "B": 5.44}, "method": "Learned potentials made this structure. NEP89 quenched the two films, and PET-MAD relaxed them, and then, with every mass set to 25 u, melted the middle of the stack at 5000 K, held it at 3200 K for 4.5 ps, cooled it to 1400 K in 9 ps and then to 100 K, and relaxed it. r²SCAN at 500 eV (PAW, Γ point, dipole correction) then relaxed it for up to 12 steps, towards 0.12 eV/Å. Atoms tagged 0 stayed where the potentials put them, and those tagged 2 moved as one body. The undoped stacks' and crystalline oxides' values were calculated beforehand in the DFT code, with the same PAW files. A threshold shift is the vacuum step of a blank, which is the same stack with a layer of HfO₂, less this stack's.", "check_against_measurements": "This method missed its check: for six elements, differences between mean shifts were 0.32 V off, where 0.25 was allowed and predicting no change gives 0.44. That supports a large change's direction, and not its size. The other quantities are unchecked. No measured shift was compared for Ag. No measured shift was compared for B.", "limits": "There is no silicon channel, gate metal or fixed charge, and the layer was put at the interface by hand. The potentials have no explicit long-range electrostatics. PET-MAD's energies favour large dipoles more than r²SCAN's do, so it probably exaggerates differences between layers. The slab's free faces can set its gap. The melt's height is fixed by an assumed volume for each oxide, which the added thickness mostly repeats.", "note": "This is one small glass. Its step scatters from glass to glass by 0.6 to 1.2 V, depending on the layer, so only the mean of many is a prediction. A state's shares are as the DFT code divides it among the atoms, and another division would give other shares.", "zero_of_the_shifts": "The blank only adds HfO₂ to HfO₂, which should shift nothing, yet its vacuum step lies 0.26 ± 0.05 V from that of the stack with no layer, for an unknown cause. So the zero of these shifts is unsure by about that much, and those from the blank were mostly more negative than the measured ones.", "threshold_shift_of_all_cells_V": {"mean": -0.613, "standard_error": 0.095, "cells": 127, "mean_from_the_stack_with_no_layer": -0.352}, "r2SCAN": {"vacuum_step_hafnia_less_silica_eV": -1.641, "slab_gap_eV": 2.957, "highest_filled_state_shares": {"O": 0.45, "Si": 0.0, "Hf": 0.01, "B": 0.02, "Ag": 0.51}, "lowest_empty_state_shares": {"O": 0.4, "Si": 0.0, "Hf": 0.6, "B": 0.0, "Ag": 0.0}, "threshold_shift_V": 0.352, "largest_force_left_eV_per_angstrom": 0.117, "dopants": {"Ag": {"effective_coordination_number": 2.2, "oxygen_bond_angstrom": 2.179, "share_of_its_oxygens_on_Si": 0.0, "share_of_its_oxygens_on_Hf": 0.33}, "B": {"effective_coordination_number": 2.94, "oxygen_bond_angstrom": 1.372, "share_of_its_oxygens_on_Si": 0.0, "share_of_its_oxygens_on_Hf": 0.73}}, "Si_O_Si_bridges": 48, "oxygens_on_one_Si": 0, "O_O_bonds": 0}, "structure_from_the_learned_potentials": {"cell_angstrom": [10.5, 10.5, 29.0], "elements": "O O O Si O Si Si Si Si O O O Si O O Si O O Si O Si O O Si O Si O Si O Si O O O O O Si O O Si O Si O O O O O O Si O O O O O O O Si O Si Si Si Si O Si O O O O O Si O O O O Hf O Hf Hf O O O O O O O O O Hf Hf O O O Hf O Hf O O O O Hf O Hf O O O Hf O Hf Hf O O O O Hf Hf Hf O Hf Hf O Hf O O O Hf Hf Hf O O O Hf O Hf O O O O O O O O Hf O O O O O B B O O O O B B O O B B Ag O O Ag", "tags": "101001111001011111000011000010001111110101010010000100011110101101010100221221221222211121211122222122112111212212211112111122121221112121111222111111111111111111", "positions_angstrom": [[2.918, 5.303, 10.303], [8.64, 5.703, 7.721], [2.176, 9.793, 9.368], [5.654, 4.928, 6.911], [6.681, 10.021, 9.02], [5.952, 0.933, 9.285], [0.565, 4.257, 12.017], [2.579, 6.32, 11.542], [1.638, 4.825, 9.398], [6.353, 4.644, 8.357], [8.553, 8.902, 7.602], [0.978, 2.75, 12.426], [1.719, 0.686, 8.702], [8.218, 0.949, 12.202], [7.728, 6.211, 12.023], [9.22, 10.293, 11.608], [4.597, 0.673, 10.154], [0.249, 0.262, 11.951], [2.967, 1.622, 6.132], [2.766, 3.223, 5.822], [8.082, 9.222, 9.1], [2.188, 3.916, 8.19], [7.872, 7.842, 9.934], [1.352, 1.414, 11.581], [8.873, 7.211, 5.574], [7.969, 4.474, 8.568], [9.904, 9.843, 5.562], [2.728, 4.519, 6.775], [9.579, 4.573, 12.467], [0.227, 0.651, 6.102], [0.451, 7.987, 6.943], [4.494, 1.259, 5.639], [7.227, 3.49, 12.255], [9.102, 10.154, 9.979], [8.326, 4.514, 10.112], [2.78, 8.323, 9.561], [1.361, 1.621, 9.97], [6.234, 8.228, 11.976], [8.563, 2.838, 6.18], [2.866, 1.203, 12.088], [8.208, 5.837, 6.15], [6.861, 1.908, 10.206], [2.876, 1.287, 7.727], [5.562, 1.412, 12.458], [8.455, 3.114, 7.793], [5.592, 3.574, 6.046], [1.585, 5.453, 12.511], [9.53, 8.482, 6.389], [0.432, 0.506, 7.718], [6.58, 5.996, 6.103], [1.726, 0.815, 5.44], [1.912, 7.615, 10.777], [4.114, 5.325, 7.036], [0.811, 6.047, 8.729], [7.326, 1.817, 5.764], [7.705, 7.748, 11.556], [4.17, 9.601, 12.335], [4.319, 0.606, 11.77], [4.668, 8.21, 11.697], [1.43, 6.865, 7.477], [6.977, 1.947, 11.83], [1.761, 5.754, 6.326], [8.172, 4.696, 11.712], [0.581, 4.171, 10.397], [8.563, 4.352, 5.494], [3.89, 6.9, 12.308], [5.712, 1.647, 7.878], [4.314, 8.259, 10.097], [5.797, 2.002, 6.307], [8.778, 8.82, 12.188], [2.737, 7.598, 8.108], [9.898, 2.016, 5.798], [8.179, 3.044, 21.746], [9.653, 10.043, 23.131], [7.088, 10.02, 17.999], [9.655, 3.043, 23.131], [1.816, 8.292, 22.028], [4.325, 8.437, 19.808], [0.449, 4.791, 23.498], [2.929, 6.542, 21.743], [10.394, 3.389, 14.824], [5.65, 6.544, 21.549], [8.508, 1.294, 23.559], [3.257, 4.793, 23.557], [8.177, 6.546, 21.747], [3.948, 0.046, 18.54], [5.486, 3.264, 19.466], [2.991, 8.652, 18.28], [0.448, 8.293, 23.501], [6.838, 8.187, 19.853], [5.649, 10.043, 21.55], [5.683, 9.99, 19.436], [4.306, 4.858, 19.693], [0.087, 6.462, 19.442], [0.402, 3.042, 21.543], [5.697, 1.292, 23.506], [2.931, 3.043, 21.742], [8.508, 8.295, 23.56], [4.403, 3.042, 23.133], [1.432, 1.254, 19.88], [7.066, 1.294, 22.035], [3.256, 1.294, 23.556], [8.468, 7.069, 16.291], [1.459, 10.025, 17.826], [7.068, 4.794, 22.033], [8.869, 4.697, 16.081], [5.236, 6.667, 19.47], [0.151, 9.992, 19.385], [0.4, 10.042, 21.544], [6.962, 4.838, 19.818], [0.4, 6.543, 21.544], [8.509, 4.796, 23.558], [7.945, 8.178, 17.91], [7.064, 8.294, 22.036], [1.818, 4.791, 22.028], [9.456, 1.07, 19.031], [2.611, 4.833, 18.262], [2.452, 1.38, 17.878], [9.461, 4.828, 20.056], [4.4, 10.042, 23.134], [1.514, 8.252, 19.826], [3.593, 4.643, 16.415], [3.188, 1.616, 16.055], [4.952, 2.602, 16.219], [1.817, 1.293, 22.027], [9.653, 6.543, 23.13], [8.529, 5.835, 18.211], [5.698, 4.792, 23.503], [1.209, 3.068, 17.937], [4.401, 6.542, 23.133], [5.652, 3.042, 21.549], [7.68, 1.632, 17.616], [5.267, 4.121, 14.925], [9.498, 8.244, 19.254], [3.255, 8.293, 23.555], [3.86, 2.771, 18.347], [0.448, 1.294, 23.498], [6.475, 1.388, 19.782], [1.024, 6.042, 17.805], [8.553, 3.346, 18.665], [10.424, 2.921, 19.48], [2.928, 10.043, 21.744], [8.177, 10.044, 21.747], [5.696, 8.293, 23.508], [6.296, 3.245, 17.665], [4.966, 6.44, 15.584], [4.621, 5.119, 15.584], [8.32, 4.667, 19.167], [3.494, 6.662, 18.326], [0.303, 9.604, 14.914], [6.0, 7.224, 17.593], [6.322, 1.27, 16.149], [4.991, 7.387, 16.575], [10.109, 9.504, 15.942], [4.187, 8.464, 16.643], [1.504, 4.772, 19.979], [8.639, 5.818, 16.76], [9.417, 3.47, 15.738], [2.019, 3.457, 15.113], [9.385, 9.502, 16.995], [8.917, 2.294, 16.26], [0.197, 1.251, 14.652]]}, "structure_after_r2SCAN": {"cell_angstrom": [10.5, 10.5, 29.0], "elements": "O O O Si O Si Si Si Si O O O Si O O Si O O Si O Si O O Si O Si O Si O Si O O O O O Si O O Si O Si O O O O O O Si O O O O O O O Si O Si Si Si Si O Si O O O O O Si O O O O Hf O Hf Hf O O O O O O O O O Hf Hf O O O Hf O Hf O O O O Hf O Hf O O O Hf O Hf Hf O O O O Hf Hf Hf O Hf Hf O Hf O O O Hf Hf Hf O O O Hf O Hf O O O O O O O O Hf O O O O O B B O O O O B B O O B B Ag O O Ag", "tags": "101001111001011111000011000010001111110101010010000100011110101101010100221221221222211121211122222122112111212212211112111122121221112121111222111111111111111111", "positions_angstrom": [[2.95, 5.321, 10.275], [8.64, 5.703, 7.721], [2.178, 9.79, 9.359], [5.654, 4.928, 6.911], [6.681, 10.021, 9.02], [5.96, 0.937, 9.284], [0.619, 4.242, 12.027], [2.624, 6.317, 11.534], [1.657, 4.833, 9.397], [6.353, 4.644, 8.357], [8.553, 8.902, 7.602], [0.97, 2.726, 12.468], [1.719, 0.686, 8.702], [8.245, 0.918, 12.188], [7.769, 6.198, 12.02], [9.257, 10.269, 11.603], [4.606, 0.676, 10.153], [0.281, 0.234, 11.964], [2.967, 1.622, 6.132], [2.766, 3.223, 5.822], [8.082, 9.222, 9.1], [2.188, 3.916, 8.19], [7.894, 7.831, 9.922], [1.367, 1.402, 11.599], [8.873, 7.211, 5.574], [7.969, 4.474, 8.568], [9.904, 9.843, 5.562], [2.728, 4.519, 6.775], [9.631, 4.571, 12.472], [0.227, 0.651, 6.102], [0.451, 7.987, 6.943], [4.494, 1.259, 5.639], [7.292, 3.464, 12.264], [9.117, 10.14, 9.976], [8.352, 4.502, 10.11], [2.797, 8.327, 9.556], [1.368, 1.61, 9.986], [6.275, 8.23, 11.947], [8.563, 2.838, 6.18], [2.887, 1.203, 12.096], [8.208, 5.837, 6.15], [6.881, 1.905, 10.2], [2.876, 1.287, 7.727], [5.596, 1.406, 12.448], [8.455, 3.114, 7.793], [5.592, 3.574, 6.046], [1.648, 5.432, 12.501], [9.53, 8.482, 6.389], [0.432, 0.506, 7.718], [6.58, 5.996, 6.103], [1.726, 0.815, 5.44], [1.946, 7.615, 10.782], [4.114, 5.325, 7.036], [0.811, 6.047, 8.729], [7.326, 1.817, 5.764], [7.745, 7.732, 11.543], [4.205, 9.6, 12.336], [4.342, 0.607, 11.767], [4.707, 8.217, 11.678], [1.43, 6.865, 7.477], [7.016, 1.928, 11.82], [1.761, 5.754, 6.326], [8.22, 4.682, 11.714], [0.633, 4.152, 10.41], [8.563, 4.352, 5.494], [3.946, 6.894, 12.28], [5.712, 1.647, 7.878], [4.335, 8.279, 10.082], [5.797, 2.002, 6.307], [8.83, 8.79, 12.179], [2.737, 7.598, 8.108], [9.898, 2.016, 5.798], [8.176, 3.161, 22.304], [9.65, 10.16, 23.688], [7.046, 10.19, 18.535], [9.652, 3.16, 23.688], [1.812, 8.41, 22.585], [4.355, 8.541, 20.342], [0.446, 4.908, 24.056], [2.926, 6.66, 22.301], [10.44, 3.648, 15.216], [5.647, 6.662, 22.107], [8.505, 1.412, 24.117], [3.253, 4.91, 24.115], [8.174, 6.663, 22.305], [3.959, 0.147, 19.084], [5.55, 3.344, 20.005], [3.01, 8.746, 18.825], [0.445, 8.411, 24.059], [6.882, 8.326, 20.389], [5.646, 10.16, 22.107], [5.69, 10.121, 19.994], [4.383, 4.966, 20.244], [0.104, 6.61, 19.967], [0.399, 3.16, 22.1], [5.694, 1.41, 24.064], [2.928, 3.16, 22.3], [8.505, 8.412, 24.117], [4.4, 3.159, 23.691], [1.448, 1.383, 20.441], [7.063, 1.412, 22.592], [3.252, 1.411, 24.114], [8.549, 7.222, 16.823], [1.472, 10.135, 18.37], [7.064, 4.911, 22.591], [8.935, 4.846, 16.61], [5.295, 6.788, 20.012], [0.219, 10.146, 19.961], [0.396, 10.159, 22.102], [7.012, 4.935, 20.34], [0.397, 6.661, 22.102], [8.506, 4.913, 24.116], [7.954, 8.378, 18.38], [7.061, 8.412, 22.594], [1.815, 4.909, 22.585], [9.509, 1.174, 19.507], [2.698, 4.921, 18.872], [2.498, 1.493, 18.386], [9.497, 4.94, 20.588], [4.396, 10.16, 23.692], [1.53, 8.364, 20.394], [3.672, 4.708, 16.984], [3.222, 1.757, 16.599], [5.021, 2.669, 16.695], [1.814, 1.411, 22.584], [9.65, 6.661, 23.688], [8.584, 5.964, 18.743], [5.694, 4.91, 24.061], [1.256, 3.19, 18.478], [4.397, 6.659, 23.691], [5.649, 3.16, 22.106], [7.795, 1.741, 18.02], [5.338, 4.234, 15.456], [9.559, 8.433, 19.635], [3.252, 8.41, 24.113], [3.867, 2.861, 18.989], [0.445, 1.411, 24.056], [6.485, 1.49, 20.406], [1.092, 6.169, 18.385], [8.604, 3.458, 19.161], [10.469, 3.056, 20.013], [2.924, 10.161, 22.301], [8.174, 10.161, 22.304], [5.693, 8.41, 24.066], [6.323, 3.251, 18.182], [4.979, 6.541, 16.139], [4.689, 5.212, 16.134], [8.368, 4.782, 19.684], [3.559, 6.758, 18.877], [0.099, 9.912, 15.196], [6.038, 7.37, 18.117], [6.434, 1.39, 16.545], [5.01, 7.502, 17.115], [9.875, 9.824, 16.205], [4.185, 8.565, 17.188], [1.536, 4.875, 20.533], [8.711, 5.968, 17.291], [9.486, 3.65, 16.176], [1.866, 4.097, 15.876], [9.141, 9.812, 17.254], [9.026, 2.452, 16.679], [0.343, 1.545, 14.841]]}, "run_times": ["melt and quench of 2 cells with the learned potential PET-MAD, 64 runs (162 atoms): 2,825 to 5,617 s each on 4 vCPUs (AMD EPYC, Intel Xeon).", "r²SCAN relaxation, 127 runs (162 atoms): 125 to 1,172 s each on 16 vCPUs (AMD EPYC, Intel Xeon).", "HSE06 single point, 4 runs (162 atoms): 470 to 717 s each on 16 vCPUs (AMD EPYC, Intel Xeon)."]}